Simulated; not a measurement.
{"formula": "CsSe2IO8", "space_group": "C2/m", "property": "spin–orbit splittings at the band edges", "method": {"name": "r²SCAN with spin–orbit coupling", "program": "dft", "known_error": "In our tests on 11 semiconductors with no atom heavier than tellurium, r²SCAN's split-off energies were typically 5% under the measured ones (in Carrier and Wei, arXiv:cond-mat/0403409), while its gaps are usually too narrow, and its spin splittings have had only one test against measurement (Sakano et al., arXiv:1205.3005)."}, "notes": ["The bands, and so the gap, were made self-consistent with spin–orbit coupling, with no atom moved.", "The crystal has an inversion, which with time reversal keeps every level twofold, so no band's spins are split.", "Coordinates of k are in the reciprocal axes of the conventional cell.", "The remaining notes are on the crystal's structure and ground state.", "The gap in r²SCAN is typically 20 to 30% too narrow, by our tests."], "structure": {"cell": {"a": 11.416, "b": 5.487, "c": 7.782, "beta": 116.48}, "sites": [["Cs", "2a", 0, 0, 0], ["Se", "4i", 0.2027, 0, 0.6585], ["I", "2d", 0, 0.5, 0.5], ["O", "4i", 0.1769, 0, 0.4373], ["O", "4i", 0.3504, 0, 0.8259], ["O", "8j", 0.1214, 0.2362, 0.7033]], "relaxed_in": "r²SCAN", "starting_structure": "a calculated one from the Alexandria database"}, "values": {"r²SCAN_gap_without_the_coupling_eV": 2.6, "r²SCAN_gap_with_the_coupling_eV": 2.61, "valence_top_at": "near k = (1, 0.33, −0.5)", "conduction_bottom_at": "near k = (0.25, 0, 0.33)", "valence_spin_splitting_meV": 0, "valence_spin_splitting_coefficient_α_eV_Å": 0, "conduction_spin_splitting_meV": 0, "conduction_spin_splitting_coefficient_α_eV_Å": 0}, "ground_state": {"method": "r²SCAN", "program": "dft", "energy_above_hull_meV_per_atom": 23, "magnetic_order": "none"}, "notes_on_the_results": {"notes": ["Without the coupling, neither edge is a threefold level that lies clear of the other bands, so no split-off energy is given."]}, "run_times": {"this_property": ["r²SCAN+SOC single point with band energies (12 atoms, 48 k-points, with a search for the band edges over many further k-points): 24 s on 16 vCPUs (Intel Xeon)."]}}